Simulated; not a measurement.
{"formula": "BaAuO2", "space_group": "C2/m", "property": "lattice thermal conductivity", "of": {"temperature_K": 600}, "method": {"name": "the phonons' Boltzmann equation with three-phonon, four-phonon and isotope scattering, and wave-like tunnelling between branches, on forces from r²SCAN", "program": "The DFT code, phono3py 4.13 and FourPhonon 1.3, with our own scripts for the force constants", "known_error": "In our test of r²SCAN near 300 K on 7 crystals with such strongly damped phonons, it was typically a factor of 1.4 from the measured value, and mostly too low."}, "notes": ["The crystal is taken as perfectly ordered, and any mixing of its elements on one kind of site, as in a solid solution, would usually lower the conductivity, and greatly if their masses differ widely.", "The conductivity is a mean over directions, for the perfect lattice as it is at 0 K, whether or not that survives to this temperature.", "The force constants were fitted to the forces in 178 randomly displaced supercells, with Born charges found by perturbation theory with r²SCAN.", "The strongest bonds set the cubic forces' share, which says little of a loosely held atom.", "The carriers' medians are weighted by the heat that each mode carries, and that of the free path needn't be the product of the other two. These medians follow whichever modes still carry the heat, so more scattering can raise them.", "Branches are counted from the lowest at each wavevector.", "The phonons' mesh has 1,350 wavevectors, and a listed mode's share of the heat is that of all its equivalent wavevectors together. The modes nearest Γ also stand for the longer waves that the mesh misses, so their shares, and those of the lowest frequencies, depend on the mesh. The four-phonon rates are sampled at random, so the lifetime and share of a mode that is scattered mostly that way can be far off.", "Tunnelling between branches is in the conductivity, and is left out of the shares of the heat and of the medians.", "An element's sites are numbered in the order in which the structure lists them.", "Wavevectors q are in the reciprocal axes of the conventional cell. After ≡ comes the shortest equivalent one.", "The values leave out spin–orbit coupling.", "The remaining notes are on the crystal's structure and ground state.", "In our tests on compounds of Rh, Ir, Pd, Pt or Au with oxygen or a halogen, the gap in r²SCAN was typically 30 to 50% narrower than HSE06's, which may itself be too wide."], "caution": "Some of these results are doubtful; see the notes after them.", "values": {"conductivity_W_per_m_K": 1.8, "conductivity_by_axis_W_per_m_K": {"a": 2.6, "b": 1.3, "c": 1.4}, "isotopically_pure_conductivity_W_per_m_K": 1.8, "conductivity_in_100_nm_grains_W_per_m_K": 1.5, "conductivity_by_axis_within_one_100_nm_grain_W_per_m_K": {"a": 2.3, "b": 1.1, "c": 1.1}, "frequency_below_which_heat_is_carried_in_100_nm_grains_cm-1": {"50%": 63, "90%": 349}, "percent_of_heat_by_the_lowest_three_branches_in_100_nm_grains": 48, "lattice_thermal_diffusivity_mm2_per_s": 0.81, "isochoric_heat_capacity_MJ_per_m3_K": 2.2, "heat_carriers": {"median_free_path_nm": 5.1, "median_speed_km_per_s": 1.8, "median_lifetime_ps": 3.4, "percent_of_heat_capacity_that_carries_half_the_heat": 3.0}, "frequency_below_which_heat_is_carried_cm-1": {"50%": 51, "90%": 318}, "percent_of_heat_by_frequency_cm-1": {"0 to 50": 49, "50 to 100": 26, "100 to 150": 12, "150 to 200": 1, "200 to 250": 1, "250 to 300": 1, "300 to 350": 2, "350 to 400": 3, "400 to 450": 3, "over 450": 3}, "percent_of_heat_by_branch": {"1": 17, "2": 20, "3": 18, "4": 5, "5": 4, "6": 3, "7 to 24": 33}, "modes_that_carry_the_most_heat": [{"branch": 3, "at": "q = (0, 0, 1/15)", "equivalent_wavevectors": 2, "frequency_cm-1": 20, "speed_km_per_s": 3.3, "lifetime_ps": 40, "percent_of_heat": 2.2}, {"branch": 3, "at": "q = (1/9, 0, 0)", "equivalent_wavevectors": 2, "frequency_cm-1": 21, "speed_km_per_s": 4.1, "lifetime_ps": 26, "percent_of_heat": 1.9}, {"branch": 1, "at": "q = (1/9, 0, 0)", "equivalent_wavevectors": 2, "frequency_cm-1": 8, "speed_km_per_s": 1.9, "lifetime_ps": 110, "percent_of_heat": 1.7}, {"branch": 3, "at": "q = (1/9, 1/5, 0)", "equivalent_wavevectors": 4, "frequency_cm-1": 32, "speed_km_per_s": 3.6, "lifetime_ps": 12, "percent_of_heat": 1.5}, {"branch": 1, "at": "q = (0, 0, 1/15)", "equivalent_wavevectors": 2, "frequency_cm-1": 8, "speed_km_per_s": 1.7, "lifetime_ps": 87, "percent_of_heat": 1.3}, {"branch": 3, "at": "q = (0, 1/5, 1/15)", "equivalent_wavevectors": 4, "frequency_cm-1": 30, "speed_km_per_s": 3.3, "lifetime_ps": 12, "percent_of_heat": 1.3}, {"branch": 3, "at": "q = (0, 1/5, 0)", "equivalent_wavevectors": 2, "frequency_cm-1": 26, "speed_km_per_s": 3.8, "lifetime_ps": 14, "percent_of_heat": 1.2}, {"branch": 2, "at": "q = (1/9, 1/5, 0)", "equivalent_wavevectors": 4, "frequency_cm-1": 17, "speed_km_per_s": 2.1, "lifetime_ps": 30, "percent_of_heat": 1.2}], "heat_capacity_weighted_anharmonic_linewidth_percent_of_frequency": 7.2, "cubic_forces_at_classical_thermal_displacements_percent_of_harmonic": 28, "four_phonon_percent_of_heat_carrying_phonons_scattering": 16, "tunnelling_percent_of_conductivity": 14}, "structure": {"cell": {"a": 7.334, "b": 10.18, "c": 3.869, "beta": 90.19}, "sites": [["Ba", "4e", 0.25, 0.25, 0], ["Au", "2c", 0, 0, 0.5], ["Au", "2d", 0, 0.5, 0.5], ["O", "4h", 0, 0.1982, 0.5], ["O", "4i", 0.252, 0, 0.7263]], "relaxed_in": "r²SCAN", "starting_structure": "a calculated one from the Materials Project"}, "ground_state": {"method": "r²SCAN", "program": "dft", "energy_above_hull_meV_per_atom": 54, "magnetic_order": "none"}, "notes_on_the_results": {"notes": ["The conductivity would be 21% higher without four-phonon scattering, and 1% lower in the relaxation-time approximation.", "Our own correction for the longest sound waves, which phono3py's mesh samples poorly, gives 8% of the conductivity.", "The grains' walls are taken to scatter every phonon. The conductivity in grains includes 0.25 W/(m K) of tunnelling, which was calculated again with the walls' scattering added to the modes' widths. The values by axis within one grain include tunnelling.", "Tunnelling isn't calculated again for the mean values without four-phonon scattering and with one isotope of each element, but is held at 0.25 W/(m K).", "By the fitted force constants, the lowest optical mode at Γ is 46 cm⁻¹, with 69% of its kinetic energy on Ba and 27% on Au (25% on Au2); and the lowest mode of the waves that double the cell, at the zone-boundary point q = (1, 0, 0) ≡ (0, 1, 0), is 33 cm⁻¹, with 88% of its kinetic energy on Ba and 12% on O. Under 40 cm⁻¹ the fit can be off by tens of cm⁻¹, and can hide a weak instability. A mode can be low because its atoms are heavy, so these shares needn't show which atom is held most loosely.", "At 600 K its phonons are strongly damped. Heat then also shifts their frequencies, which is left out, and can change the value by a third or more.", "A separate calculation of its harmonic spectrum, by frozen waves, found no imaginary mode at its own wavevectors."]}, "run_times": {"this_property": ["Drawing of randomly displaced supercells: 2 s on 4 vCPUs (AMD EPYC).", "r²SCAN single point, 96 runs: from 18 s (24 atoms, 15 k-points) to 32 s (32 atoms, 15 k-points) on 4 vCPUs (AMD EPYC), summing to 39 min.", "r²SCAN single point, 86 runs: from 7 s (40 atoms, 12 k-points) to 22 s (40 atoms, 32 k-points) on 16 vCPUs, summing to 17 min.", "r²SCAN DFPT permittivity and Born charges with their ground state (8 atoms, 120 k-points, further k-points of its own for the field's response): 3.5 min on 4 vCPUs (Intel Xeon Platinum 8375C).", "phono3py and FourPhonon, phonon Boltzmann transport with three-phonon scattering and randomly sampled four-phonon processes, after a fit of force constants to given forces (8 atoms, 1,350 three-phonon q-points): 6.5 min on 16 vCPUs (AMD EPYC).", "Together these used 9.1 vCPU-hours."]}}